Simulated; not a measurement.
{"formula": "HfTaMoIr", "space_group": "F-43m", "property": "Mössbauer parameters", "of": {"nucleus": "193Ir"}, "method": {"name": "r²SCAN", "program": "dft", "known_error": "In our tests its isomer shifts missed 7 measured ones by 0.12 mm/s on average, of a range of 2.5, but none was in an alloy."}, "notes": ["The parameters are for atoms at rest. They are calculated with harder PAW data than usual. Velocities are for the γ ray of 73 keV.", "The isomer shift is against Ir metal, from the density at the nucleus by a straight line that is fitted to the measured shifts of 7 sites. So few sites make the known error itself unsure, and five of them are complex ions, which we calculated in salts of our own choice.", "The values leave out spin–orbit coupling."], "structure": {"cell": {"a": 6.453}, "sites": [["Hf", "4a", 0, 0, 0], ["Ta", "4b", 0.5, 0.5, 0.5], ["Mo", "4c", 0.25, 0.25, 0.25], ["Ir", "4d", 0.75, 0.75, 0.75]], "relaxed_in": "r²SCAN", "starting_structure": "a calculated one from the Alexandria database"}, "values": {"sites": {"Ir": {"isomer_shift_mm_per_s": 1.21, "quadrupole_splitting_mm_per_s": 0}}}, "ground_state": {"method": "r²SCAN", "program": "dft", "energy_above_hull_meV_per_atom": 23, "magnetic_order": "none"}, "notes_on_the_results": {"notes": ["By Löwdin's projections, Ir's d orbitals hold 7.83 electrons. These counts move charge from anions to cations, so they compare only between sites with like neighbours, and to about 0.03 electron."]}, "run_times": {"this_property": ["r²SCAN single point with electric field gradients, 2 runs (4 atoms, 800 eV cutoff): 61 s (18×18×18 k-mesh) and 2.1 min (25×25×25 k-mesh) on 4 vCPUs (AMD EPYC).", "r²SCAN single point (4 atoms, 15×15×15 k-mesh): 17 s on 4 vCPUs (AMD EPYC).", "Together these used 13 vCPU-minutes."]}}